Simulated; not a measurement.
{"molecule": "TeO(OH)", "what": "The cross section and rate for the ionisation of hydroxooxotellurium by electrons, with its polarisability, in the gas", "formula": "HO2Te", "ligands": {"OH": "hydroxo"}, "about": "Each species is calculated as one molecule in vacuum, in its lowest form found. Molecules are chosen to fill series, and some have never been made.", "series": ["The ions of MO(OH), in the gas", "The ions of Te(O)X, in the gas", "The ions of TeOₙ(OH), in the gas", "The ions of TeO(OH)ₙ, in the gas"], "method": {"structure": "The lowest form found of the neutral, a doublet, from starts that the learned potential OrbMol-v2 proposed. It was relaxed in ωB97X-D3(BJ), in PySCF.", "cross_section": "The binary-encounter-Bethe (BEB) model of Kim and Rudd (Phys. Rev. A 50, 3954), a formula with no fitted constant, on the binding and kinetic energies of Hartree–Fock orbitals from PySCF 2.15.1. Those are in def2-TZVP. The level with the largest share (89%) of the orbital that ωB97X-D3(BJ)'s ion lacks is moved to ωB97M-V's vertical ionisation energy, as is any that lies above that, and the others keep Hartree–Fock's energies, which are often too deep. The rates depend strongly on those levels, so they're rougher than the peak. It's the total over all the ions that a collision gives, but leaves out excitation followed by autoionisation. Orbitals of like energies are listed together. Atoms beyond Ne have that basis uncontracted, and SBKJC core potentials, after Huo and Kim (Chem. Phys. Lett. 319, 576). Ionisation from those cores is left out.", "on_G₀W₀'s_levels": "The same sum, on ωB97X-D3(BJ)'s orbitals in that basis, with their binding energies from PySCF's G₀W₀ (density-fitted, by analytic continuation), and with no level moved. Each estimates a band of the photoelectron spectrum, without spin–orbit coupling, though beyond about 20 eV a real band often breaks up into satellites. Levels that DFT puts deeper than 40 eV only keep DFT's energies, and are marked so. A level's make-up is Löwdin's, in the free atoms' orbitals. Each spin has levels of its own, which only roughly stand for the ion's multiplets.", "dipole_and_polarisability": "ωB97M-V without its VV10 term, in PySCF, with all electrons in x2c-TZVPPall and diffuse functions. The polarisability is the electronic part alone, from the dipole in small static fields."}, "checks_against_measurements": ["On 13 measured peak cross sections of main-group molecules (etchants, CO2 and halides of Si, Ga, Ge and Sn), BEB on Hartree–Fock's levels is off by a mean of 1.54 Å² (20.6%), and it misses the limits that were set beforehand (20% in values, 50% in their differences, and 85% of those with the right sign). Its mean signed error is -9.8%, and its largest is 3.71 Å². Its differences between related molecules are 38% off, and 10 of the 11 that are clearly not zero have the right sign. On those 13, BEB on G₀W₀'s levels is off by 22.7%, and misses the limits too. On 7 more (alcohols, oxides of nitrogen and C2H2), which are too few to judge, the two are off by 12.5% and 20.6%, or 16.1% and 19.5% with a rough value for SiMe4.", "The rates, and the cross sections away from the peak, aren't checked.", "On 240 measured photoelectron bands up to 20 eV, of 50 small closed-shell molecules with no metal (matched in order), G₀W₀ is off by a mean of 0.24 eV (1.6%) and at most 1.0 eV, which passes the limit of 3% that was set beforehand. On 58 measured first bands of closed shells, many with heavy atoms, G₀W₀ is off by a mean of 0.15 eV (1.3%) and at most 0.5 eV, which passes the limit of 3% that was set beforehand. Radicals' aren't checked.", "On 16 measured polarisabilities (of hydrides, halides, three metallocenes and OsO4), ωB97M-V is off by a mean of 0.31 Å³ (3.6%), which passes the limit of 6% that was set beforehand, as do its trends. It had no case like this one, so this counts as unchecked."], "vertical_ionisation_energy_eV": {"ωB97M-V": 8.9, "PBE0-D3(BJ)": 8.91, "r²SCAN-D4": 8.77, "B2GP-PLYP-D3(BJ)": 8.61, "CCSD(T)": 8.62}, "Hartree–Fock_orbitals_[binding_eV,kinetic_eV,electrons]": [[9.5, 26.2, 1, "moved to the ionisation energy"], [10.4, 36.0, 1], [12.1, 48.7, 1], [12.9, 53.6, 1], [13.2, 49.5, 1], [14.1, 51.3, 1], [14.7, 53.7, 1], [14.9, 61.6, 1], [15.5, 48.1, 2], [16.1, 50.9, 1], [18.1, 51.1, 2], [21.5, 33.0, 1], [22.7, 29.1, 1], [33.5, 68.3, 1], [35.4, 75.4, 1], [36.8, 68.4, 2], [559.8, 794.6, 4]], "BEB_cross_section_Å²": {"10 eV": 0.109, "12 eV": 0.397, "15 eV": 1.03, "20 eV": 2.5, "30 eV": 4.71, "50 eV": 6.62, "70 eV": 7.14, "100 eV": 7.08, "200 eV": 5.78, "500 eV": 3.48, "1000 eV": 2.13}, "its_peak": {"eV": 80, "Å²": 7.18}, "BEB_rate_coefficient_for_Maxwellian_electrons_m³_per_s": {"kT = 2 eV": {"value": 2.1e-16, "with_the_methods'_highest_and_lowest_ionisation_energies": [2.1e-16, 2.4e-16]}, "kT = 3 eV": {"value": 1.5e-15, "with_the_methods'_highest_and_lowest_ionisation_energies": [1.5e-15, 1.7e-15]}, "kT = 5 eV": {"value": 9.4e-15, "with_the_methods'_highest_and_lowest_ionisation_energies": [9.4e-15, 9.8e-15]}, "kT = 10 eV": {"value": 4.8e-14, "with_the_methods'_highest_and_lowest_ionisation_energies": [4.8e-14, 4.9e-14]}}, "on_G₀W₀'s_levels": {"G₀W₀_levels_[binding_eV,kinetic_eV,electrons,make-up]": [[8.7, 34.7, 1, "64% Te 5p, 34% O 2p"], [10.8, 49.4, 1, "82% O 2p"], [10.8, 58.2, 1, "90% O 2p"], [11.1, 59.8, 1, "92% O 2p"], [12.2, 48.8, 1, "64% O 2p, 22% Te 5p"], [12.2, 60.4, 1, "96% O 2p"], [12.6, 50.3, 1, "66% O 2p, 20% Te 5p"], [13.0, 47.2, 1, "78% O 2p, 21% Te 5p"], [13.8, 44.7, 2, "70% O 2p, 26% Te 5p"], [14.0, 47.0, 1, "71% O 2p, 21% Te 5p"], [16.5, 51.6, 2, "63% O 2p"], [19.8, 33.1, 1, "48% Te 5s, 31% O 2p"], [20.5, 31.3, 1, "54% Te 5s, 26% O 2p"], [28.3, 69.2, 1, "76% O 2s"], [29.0, 71.6, 1, "78% O 2s"], [31.5, 67.3, 2, "70% O 2s"], [523.1, 793.9, 4, "100% O 1s", "DFT's"]], "BEB_cross_section_Å²": {"10 eV": 0.113, "12 eV": 0.415, "15 eV": 1.37, "20 eV": 3.11, "30 eV": 5.58, "50 eV": 7.69, "70 eV": 8.22, "100 eV": 8.1, "200 eV": 6.57, "500 eV": 3.93, "1000 eV": 2.4}, "its_peak": {"eV": 78, "Å²": 8.25}, "BEB_rate_coefficient_for_Maxwellian_electrons_m³_per_s": {"kT = 2 eV": 2.5e-16, "kT = 3 eV": 1.9e-15, "kT = 5 eV": 1.1e-14, "kT = 10 eV": 5.7e-14}, "agreement": "Its first level, at 8.72 eV, is 2% below ωB97M-V's vertical ionisation energy. Its peak is 15% above that on Hartree–Fock's levels, and its rate at kT = 3 eV is 22% above theirs."}, "in_ωB97M-V": {"dipole_moment_D": 2.29, "mean_polarisability_Å³": 6.69}, "atoms_in_ωB97X-D3(BJ)_Å": "Te 0.000 0.000 0.000; O 1.224 -1.273 0.300; O -1.123 -0.848 -1.335; H -0.765 -1.727 -1.520", "run_times": ["ωB97X-D3(BJ) relaxations of a neutral species, with its vibrations, and its single points in four functionals and with spin–orbit coupling, and its ions at that structure, its Hartree–Fock orbitals and its dipole in small fields, in PySCF (4 atoms): 268 s on 4 vCPUs (AMD EPYC).", "ωB97X-D3(BJ) single points of a neutral and its cation, with the neutral's Hartree–Fock orbitals and G0W0 levels, in PySCF (4 atoms): 25 s on 4 vCPUs (AMD EPYC)."]}